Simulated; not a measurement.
{"formula": "(SCl3)(AsF6)", "space_group": "P2_12_12_1", "property": "effective masses", "method": {"name": "r²SCAN+rVV10 without spin–orbit coupling or phonons, as the bare bands' conductivity masses, averaged over each edge's carriers at 300 K", "program": "The DFT code and BoltzTraP2 26.3.1"}, "notes": ["A carrier's mass is the harmonic mean over directions.", "The distance to the next band is the least at one k-point, among the states within 0.1 eV of the edge.", "A density-of-states mass gives the effective density of states at 300 K, and can lie under the conductivity mass where a band isn't parabolic.", "Coordinates of k are in the reciprocal axes of the conventional cell.", "The remaining notes are on the crystal's structure and ground state.", "In a crystal of molecules, the gap in r²SCAN+rVV10 was typically 35 to 45% narrower than by G₀W₀ in our tests."], "structure": {"cell": {"a": 7.625, "b": 8.461, "c": 11.954}, "sites": [["As", "4a", 0.2013, 0.0326, 0.3152], ["S", "4a", 0.1535, 0.477, 0.4758], ["Cl", "4a", 0.1332, 0.5077, 0.8798], ["Cl", "4a", 0.1576, 0.6818, 0.5567], ["Cl", "4a", 0.2164, 0.3242, 0.5942], ["F", "4a", 0.0239, 0.9345, 0.3723], ["F", "4a", 0.0989, 0.0396, 0.1856], ["F", "4a", 0.107, 0.2141, 0.3501], ["F", "4a", 0.1188, 0.8686, 0.758], ["F", "4a", 0.1919, 0.9707, 0.9445], ["F", "4a", 0.2011, 0.147, 0.781]], "relaxed_in": "r²SCAN+rVV10", "starting_structure": "a calculated one from the Materials Project"}, "values": {"electron_mass_mₑ": 23, "electron_masses_by_direction_mₑ": {"along b": 16, "along c": 24, "along a": 37}, "electron_density_of_states_mass_mₑ": 13, "effective_density_of_conduction_states_at_300_K_per_cm3": 1.1e+21, "conduction_bottom_at": "Γ", "distance_to_the_next_conduction_band_eV": 0.0, "hole_mass_mₑ": 16, "hole_masses_by_direction_mₑ": {"along a": 11, "along c": 16, "along b": 26}, "hole_density_of_states_mass_mₑ": 14, "effective_density_of_valence_states_at_300_K_per_cm3": 1.3e+21, "valence_top_at": "near k = (0.27, 0, 0)", "distance_to_the_next_valence_band_eV": 0.0}, "ground_state": {"method": "r²SCAN+rVV10", "program": "dft", "energy_above_hull_meV_per_atom": 0, "magnetic_order": "none"}, "notes_on_the_results": {"on_the_method": {"known_error": "We have no test on crystals of molecules or on bands as narrow as its electrons' and holes', whose masses depend strongly on the functional, and whose real carriers often hop as small polarons."}}, "run_times": {"this_property": ["r²SCAN+rVV10 single point with band energies, 6 runs (44 atoms, 18 k-points): from 19 s (bands at 1 k-point) to 5.4 min (bands at 320 k-points) on 16 vCPUs (Intel Xeon), summing to 14 min.", "BoltzTraP2, band interpolation and Boltzmann transport (44 atoms, 14 bands, 153 irreducible k-points): 3 s on 4 vCPUs (Intel Xeon).", "Together these used 3.8 vCPU-hours."]}}